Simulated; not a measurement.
{"formula": "Co2VSe4", "space_group": "C2/m", "property": "orbital make-up of the electronic states", "method": {"name": "r²SCAN, with Löwdin's projections of the states", "program": "our DFT code", "known_error": "In our tests on 61 crystals, our DFT code and VASP agreed within 0.05 eV on a centre and 1 point on a share nine times in ten, but another choice of orbitals often changes a share by 10 to 60% of itself, and typically moves a centre by 0.1 eV, or by 0.3 for an early metal's d and 0.7 for a metal's p."}, "notes": ["Our DFT code projects the states on free atoms' orbitals, made orthogonal by Löwdin's method, and our own script averages over energy, so counts and shares are approximate.", "A shell's centre is the mean energy of the middle 80% of its filled states, over all its element's atoms, and its marks are the means around their 10% and 90% points. Its count includes its share of the bonds, so a formally empty shell has one too.", "Energies are from the Fermi level, and states are counted down to −12 eV, or −17 for V 3d and Se 4p. A shell may have gaps between its marks, so its centre is a mean and needn't be a level. Weight in a distant band can pull a mark far out, and the centre too.", "Densities of states are of both spins, and are converged to about 5%, except beside narrow peaks and in dips. Those at the Fermi level are averaged over about 0.1 eV, so beside a steep edge they take in its tail.", "The rest of the states lies in shells that aren't named, such as most elements' outer s, or in no orbital, as between the atoms. Most metals' empty p shells aren't projected on, so their neighbours' counts and shares take in part of that weight.", "These states are calculated without spin–orbit coupling, which would split Se 4p.", "The remaining notes are on the crystal's structure and ground state.", "Without a U, r²SCAN can turn an insulating sulfide or selenide with moments into a metal, as r²SCAN did GaV₄S₈ in our tests, though most such metals had no gap in HSE06 either.", "r²SCAN can give a metal moments that are too large, or that the real one lacks, and can choose the wrong order."], "structure": {"cell": {"a": 12.568, "b": 3.609, "c": 6.251, "beta": 119.83}, "sites": [["Co", "4i", 0.2537, 0, 0.2667], ["V", "2a", 0, 0, 0], ["Se", "4i", 0.1344, 0, 0.4656], ["Se", "4i", 0.3661, 0, 0.0366]], "relaxed_in": "r²SCAN", "starting_structure": "a calculated one from the Materials Project"}, "values": {"filled_shells": {"Co 3d": {"electrons_per_atom": 7.8, "centre_eV": -1.93, "lower_mark_eV": -4.2, "upper_mark_eV": -0.9}, "V 3d": {"electrons_per_atom": 3.8, "centre_eV": -2.15, "lower_mark_eV": -5.5, "upper_mark_eV": -0.4}, "Se 4p": {"electrons_per_atom": 4.5, "centre_eV": -4.06, "lower_mark_eV": -6.2, "upper_mark_eV": -1.5}}, "states_at_the_fermi_level_per_eV_per_atom": 0.37, "mean_states_per_eV_per_atom_in_ranges_from_the_fermi_level": {"−1.5 to 0 eV": 1.01, "−0.3 to 0 eV": 0.38, "0 to 0.3 eV": 0.36, "0 to 1.5 eV": 0.61}, "shares_at_the_fermi_level_percent": {"Co 3d": 32, "Se 4p": 31, "V 3d": 30, "the rest": 6}, "states_at_the_fermi_level_per_eV_per_atom_of_its_element": {"Co 3d": 0.42, "V 3d": 0.78, "Se 4p": 0.2}}, "ground_state": {"method": "r²SCAN", "program": "our DFT code", "energy_above_hull_meV_per_atom": 40, "magnetic_order": "ferromagnetic"}, "notes_on_the_results": {"notes": ["Within 1.5 eV of the Fermi level the density of states, per eV and atom and averaged over about 0.1 eV, is highest (1.99) at the lower end of that range. Within 1.5 eV of the Fermi level it is lowest (0.35) at +0.20 eV."]}, "run_times": {"this_property": ["Our DFT code, r²SCAN single point with density of states (7 atoms, 700 k-points, 4,332-point k-mesh for the density of states, spin-polarised): 1.7 min on 16 vCPUs (AMD EPYC)."]}}